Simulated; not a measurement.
{"formula": "Cu3Ir3S8", "space_group": "R-3m", "property": "Bader charges", "method": {"name": "r²SCAN, with Bader's analysis of the density", "program": "our DFT code", "known_error": "In our tests on over 100 crystals, our DFT code's and VASP's mean charges of an element differed by 0.01 e in the median, and by about 0.3 e at most, in perchlorates, where our DFT code's match a calculation with all the electrons."}, "notes": ["Sites are numbered by element in the order of the structure's list, and are given only where an element's atoms differ by 0.05 e or more.", "A Bader charge is not an oxidation state: in a salt it's usually smaller, and in an alloy it also counts how the atoms share the space.", "Our own script averages the atoms' charges, and gives any maximum of the density on a bond between two like atoms of a non-metal or metalloid to those atoms.", "Electrons between the atoms, as in an electride, count as an atom's unless the density has a maximum there.", "The values leave out spin–orbit coupling."], "values": {"mean_charges_e": {"Cu": 0.65, "Ir": 0.67, "S": -0.49}, "charges_of_unlike_sites_e": {"Cu1": 0.74, "Cu2": 0.61}, "mean_basin_volumes_Å3": {"Cu": 12.7, "Ir": 15.1, "S": 19.3}}, "structure": {"cell": {"a": 7.003, "c": 16.779}, "sites": [["Cu", "3a", 0, 0, 0], ["Cu", "6c", 0, 0, 0.3786], ["Ir", "9d", 0.5, 0, 0.5], ["S", "6c", 0, 0, 0.2404], ["S", "18h", 0.1551, 0.8449, 0.0878]], "relaxed_in": "r²SCAN", "starting_structure": "a calculated one from the Alexandria database"}, "ground_state": {"method": "r²SCAN", "program": "our DFT code", "energy_above_hull_meV_per_atom": 44, "magnetic_order": "none"}, "run_times": {"this_property": ["Our DFT code, r²SCAN single point with Bader charges (14 atoms, 7×7×7 k-mesh): 35 s on 4 vCPUs (AMD EPYC)."]}}